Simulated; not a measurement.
{"formula": "Ga2GeBi", "space_group": "I-42d", "property": "orbital make-up of the electronic states", "method": {"name": "r²SCAN+rVV10, with Löwdin's projections of the states", "program": "our DFT code", "known_error": "In our tests on 61 crystals, our DFT code and VASP agreed within 0.05 eV on a centre and 1 point on a share nine times in ten, but another choice of orbitals often changes a share by 10 to 60% of itself, and typically moves a centre by 0.1 eV, or by 0.3 for an early metal's d and 0.7 for a metal's p."}, "notes": ["Our DFT code projects the states on free atoms' orbitals, made orthogonal by Löwdin's method, and our own script averages over energy, so counts and shares are approximate.", "A shell's centre is the mean energy of the middle 80% of its filled states, over all its element's atoms, and its marks are the means around their 10% and 90% points. Its count includes its share of the bonds, so a formally empty shell has one too.", "Energies are from the Fermi level, and states are counted down to −17 eV. A shell may have gaps between its marks, so its centre is a mean and needn't be a level. Weight in a distant band can pull a mark far out, and the centre too.", "Densities of states are of both spins, and are converged to about 5%, except beside narrow peaks and in dips. Those at the Fermi level are averaged over about 0.1 eV, so beside a steep edge they take in its tail.", "The rest of the states lies in shells that aren't named, such as most elements' outer s, or in no orbital, as between the atoms.", "These states are calculated without spin–orbit coupling, which would split Bi 6p."], "structure": {"cell": {"a": 5.992, "c": 11.919}, "sites": [["Ga", "8d", 0.2074, 0.25, 0.125], ["Ge", "4a", 0, 0, 0], ["Bi", "4b", 0, 0, 0.5]], "relaxed_in": "r²SCAN+rVV10", "starting_structure": "a calculated one from the Alexandria database"}, "values": {"filled_shells": {"Ga 4s": {"electrons_per_atom": 1.1, "centre_eV": -6.08, "lower_mark_eV": -10.3, "upper_mark_eV": -2.6}, "Ga 4p": {"electrons_per_atom": 1.9, "centre_eV": null, "lower_mark_eV": null, "upper_mark_eV": -0.5}, "Ge 4s": {"electrons_per_atom": 1.3, "centre_eV": -8.34, "lower_mark_eV": -9.9, "upper_mark_eV": -3.6}, "Ge 4p": {"electrons_per_atom": 2.8, "centre_eV": -2.6, "lower_mark_eV": -6.1, "upper_mark_eV": -0.5}, "Bi 6s": {"electrons_per_atom": 1.6, "centre_eV": -10.64, "lower_mark_eV": -11.6, "upper_mark_eV": -6.3}, "Bi 6p": {"electrons_per_atom": 3.1, "centre_eV": -2.23, "lower_mark_eV": -5.9, "upper_mark_eV": -0.4}}, "states_at_the_fermi_level_per_eV_per_atom": 0.52, "mean_states_per_eV_per_atom_in_ranges_from_the_fermi_level": {"−1.5 to 0 eV": 0.64, "−0.3 to 0 eV": 0.55, "0 to 0.3 eV": 0.39, "0 to 1.5 eV": 0.17}, "shares_at_the_fermi_level_percent": {"Bi 6p": 36, "Ga 4p": 33, "Ge 4p": 27, "Ga 4s": 2, "the rest": 1}, "states_at_the_fermi_level_per_eV_per_atom_of_its_element": {"Ga 4s": 0.017, "Ga 4p": 0.34, "Ge 4s": 0.009, "Ge 4p": 0.56, "Bi 6s": 0.006, "Bi 6p": 0.75}}, "ground_state": {"method": "r²SCAN+rVV10", "program": "our DFT code", "energy_above_hull_meV_per_atom": 72, "magnetic_order": "none"}, "notes_on_the_results": {"notes": ["Part of Ga 4p lies far down, among the s bands, which pull its lower mark down to −9.9 eV, and can pull its centre too, which comes out at −3.14 eV, so neither is given as a value.", "Within 1.5 eV of the Fermi level the density of states, per eV and atom and averaged over about 0.1 eV, is highest (0.73) at the lower end of that range. Unaveraged, it is under 0.002, as in a gap or a very light band, from about +1.28 to +1.58 eV.", "The remaining notes are on the crystal's structure and ground state.", "Spin–orbit coupling takes the ground state's density of states at the Fermi level from 0.52 to 0.41 per eV per atom."]}, "run_times": {"this_property": ["Our DFT code, r²SCAN+rVV10 single point with density of states (8 atoms, 7×7×7 k-mesh, 12×12×12 k-mesh for the density of states): 33 s on 16 vCPUs (AMD EPYC)."]}}